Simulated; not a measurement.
{"formula": "La2YCu6", "space_group": "P6/mmm", "property": "Bader charges", "method": {"name": "r²SCAN, with Bader's analysis of the density", "program": "our DFT code", "known_error": "In our tests on over 100 crystals, our DFT code's and VASP's mean charges of an element differed by 0.01 e in the median, and by about 0.3 e at most, in perchlorates, where our DFT code's match a calculation with all the electrons."}, "notes": ["A Bader charge is not an oxidation state: in a salt it's usually smaller, and in an alloy it also counts how the atoms share the space.", "Our own script averages the atoms' charges, and gives any maximum of the density on a bond between two like atoms of a non-metal or metalloid to those atoms.", "Electrons between the atoms, as in an electride, count as an atom's unless the density has a maximum there."], "values": {"mean_charges_e": {"La": 1.41, "Y": 1.69, "Cu": -0.75}, "mean_basin_volumes_Å3": {"La": 22.1, "Y": 16.6, "Cu": 19.5}}, "structure": {"cell": {"a": 7.4, "c": 3.751}, "sites": [["La", "2c", "1/3", "2/3", 0], ["Y", "1a", 0, 0, 0], ["Cu", "6k", 0.3294, 0, 0.5]], "relaxed_in": "r²SCAN", "starting_structure": "a calculated one from the Alexandria database"}, "ground_state": {"method": "r²SCAN", "program": "our DFT code", "energy_above_hull_meV_per_atom": 15, "magnetic_order": "none"}, "run_times": {"this_property": ["Our DFT code, r²SCAN single point with Bader charges (9 atoms, 637 k-points): 23 s on 4 vCPUs (AMD EPYC)."]}}